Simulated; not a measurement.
{"property": "hyperfine couplings of a paramagnetic defect, as ESR and ENDOR would see them", "host": "β-Ga₂O₃", "formula": "Ga2O3", "defect": "C on a site of O next to a vacancy of O", "symbol": "C_O–v_O", "charge": 1, "spin_S": "1/2", "lies_on": "site 1 of O's 3 kinds (3 Ga at a mean 1.91 Å in the crystal) and site 2 of O's 3 kinds (4 Ga at a mean 2.01 Å in the crystal)", "method": "Every coupling is calculated by DFT, and not measured, in the plane-wave PAW program VASP 6.6.1 (a patched build), with the tensors as in Szász, Hornos, Marsman and Gali (Phys. Rev. B 88, 075202). Each is under its method's name: the screened hybrid HSE06; DD-PBE0, an unscreened hybrid with a share of 1/ε∞ = 0.265 of exact exchange (with ε∞ from r²SCAN in our DFT code); the meta-GGA r²SCAN; or the GGA PBEsol. With less exact exchange a trapped carrier tends to spread further. The cell has 170 sites, on r²SCAN's lattice from our DFT code, with the Γ point alone, a cutoff of 405 eV and the PAW files C, Ga_d_GW and O. The starting structure and the spin came from an earlier search over sites, shapes and spins, in r²SCAN and HSE06 in our DFT code. HSE06 relaxed it at that spin, aiming at forces under 0.05 eV/Å. Each method was then made self-consistent at that one structure and spin, from HSE06's orbitals. The contact term includes VASP's perturbative term for the core's polarisation at C and O, which VASP finds with a GGA's potential in every method. It leaves out the frozen core's polarisation at Ga. The calculation is scalar-relativistic, with no spin–orbit coupling, and so has no g shift and no orbital term. It has no vibrations either. Nuclear spins, moments and abundances are from EasySpin's table, after Stone (IAEA INDC(NDS)-0658 and 0650).", "lab_check": "For nuclei other than transition-metal guests' own, the method passed its check against 73 measured couplings of 45 centres: HSE06's median error in a coupling's size was 7%, with 65 within 30%. DD-PBE0's was 7%, r²SCAN's 10% and PBEsol's 19%. HSE06's median error in 16 measured quadrupole couplings' sizes was 8%, and 58 of 71 centres had the point group of their source's model. Signs weren't checked, and many of the measured values were read from abstracts or from others' tables. Another 8 measured centres have no finished calculation.", "known_error": "In tests in HSE06 on a few centres, the largest coupling of the atom with the most spin changed by up to 7% in a cell twice as large (5 centres, in SiC, AlN, Si₃N₄ and HfO₂), by up to 3% with a higher cutoff and finer grids (9 centres), and by under 1% when relaxed further (10). In the first two of those tests, weaker couplings changed by up to 11% and 6%. All of those were at the Γ point. For five more centres in smaller cells of InGaZnO₄, In₂O₃ and ZnO, three of them at a mean-value point, the higher cutoff and finer grids changed none by over 4%. In narrower gaps the spin reaches further, and the errors are larger: for Se⁺ in Si, in PBEsol, 512 sites on a mesh changed the nearest Si's coupling by about 20%, and a weaker one by over a factor of two. Each PAW file was tested on a few small radicals or free ions, against all-electron X2C in PySCF in the same functional, with the coupling's operator by our own code. Each isotope below has VASP's error in a for the worst test with s-like spin, and for the worst with pure p or d spin, whose a comes from polarisation alone, where there was such a test. Those errors are percentages of the all-electron HSE06 value, and a positive one lies on the side away from zero. With p or d spin, much of r²SCAN's and PBEsol's difference from HSE06 in a is this error in the core's treatment, so b and the atoms' spins compare the functionals more fairly. The field gradients weren't tested in that way. Quadrupole couplings of B, Zn, Ga, Ge and In may be somewhat off. Searching 61 defects again, with three times the random moves, found a lower state at 7 of their 183 stable charges (4%).", "definitions": "Couplings are for H = S·A·I, with the state's whole spin S, and include the sign of the isotope's magnetic moment. The isotropic part a is the contact term. The axial part b is half of the dipolar principal value of largest size, so an axial tensor has a + 2b along its axis and a − b across it. At g = 2, 28.0 MHz splits a line by 1 mT. Vzz is the electric field gradient's principal value of largest size, and η is |Vxx − Vyy|/|Vzz|. In the methods other than HSE06, b and Vzz are from the principal values whose axes lie nearest to HSE06's. An atom's spin is the net spin, in electrons, of all the space that is nearer to it than to any other atom, so a vacancy's is shared among its neighbours. The parts by angular momentum are those within its PAW sphere, which misses much of a diffuse orbital and can take in some of a neighbour's. Places are in Å from the defect's middle. They and the axes are in the Cartesian frame of the primitive cell below. A small v is a vacancy.", "notes": ["In the search this charge was never the lowest, at any Fermi level in the gap, so it would be seen only out of equilibrium, as after light or irradiation."], "structure_in_HSE06": {"in_words": "One Ga lies between the sites, with 4 O at 1.79 to 2.04 Å. One C lies on a 3-fold site of O, with 3 Ga at 1.91 to 1.94 Å. A 4-fold site of Ga is empty, 1.01 Å from the Ga and 4.07 Å from the C. A 4-fold site of O is empty, 2.87 Å from the Ga and 2.40 Å from the C. The two empty sites are 1.87 Å apart. Those two atoms are 4.96 Å apart. A host's atom between the sites, with an empty site beside it, has sometimes just swung aside, with its bonds whole.", "atoms_as_element_x_y_z_spin": ["Ga -1.43 0.00 1.64 0.00", "C 1.22 0.00 -2.56 0.83", "O -0.20 0.00 2.94 0.00", "O -1.55 1.55 0.73 0.00", "O -1.55 -1.54 0.73 0.00", "Ga 0.93 -1.69 -1.72 0.00", "Ga 0.91 1.69 -1.72 0.00", "Ga 0.83 0.00 -4.45 0.02", "O -3.47 0.00 1.69 0.00", "Ga 2.91 0.00 0.53 0.00", "O 2.89 1.49 -0.82 0.02", "O 2.90 -1.49 -0.82 0.02"]}, "spin_on_all_atoms_by_element": {"HSE06": {"C": 0.83, "Ga": 0.04, "O": 0.13}, "DD-PBE0": {"C": 0.83, "Ga": 0.03, "O": 0.13}, "r²SCAN": {"C": 0.83, "Ga": 0.02, "O": 0.14}, "PBEsol": {"C": 0.79, "Ga": 0.05, "O": 0.17}}, "isotopes": {"¹³C": {"I": "1/2", "γ/2π_MHz/T": 10.708, "natural_abundance_percent": 1.07, "tests_on_radicals": {"with s-like spin": {"all_electron_a_in_HSE06_MHz": 288, "VASP's_error_percent": {"HSE06": 1, "r²SCAN": 9, "PBEsol": 5}}, "with pure p spin": {"all_electron_a_in_HSE06_MHz": 83.2, "VASP's_error_percent": {"HSE06": 5, "r²SCAN": 40, "PBEsol": 19}}, "VASP's_error_in_b_in_HSE06_percent": 3}}, "⁶⁹Ga": {"I": "3/2", "γ/2π_MHz/T": 10.248, "Q_barn": 0.171, "natural_abundance_percent": 60.108, "tests_on_radicals": {"with s-like spin": {"all_electron_a_in_HSE06_MHz": 1783, "VASP's_error_percent": {"HSE06": -1, "r²SCAN": -3, "PBEsol": 0}}, "with pure p spin": {"all_electron_a_in_HSE06_MHz": -310, "VASP's_error_percent": {"HSE06": 22, "r²SCAN": 31, "PBEsol": 5}}, "VASP's_error_in_b_in_HSE06_percent": -2}}, "¹⁷O": {"I": "5/2", "γ/2π_MHz/T": -5.774, "Q_barn": -0.0256, "natural_abundance_percent": 0.038, "tests_on_radicals": {"with s-like spin": {"all_electron_a_in_HSE06_MHz": -275, "VASP's_error_percent": {"HSE06": 3, "r²SCAN": 15, "PBEsol": 6}}, "with pure p spin": {"all_electron_a_in_HSE06_MHz": -58.8, "VASP's_error_percent": {"HSE06": 5, "r²SCAN": 69, "PBEsol": 19}}, "VASP's_error_in_b_in_HSE06_percent": 2}}}, "about_the_shells": "No symmetry was imposed on the runs. The approximate point group has those of the crystal's operations that keep the nearby atoms within 0.07 Å (0.2 Å in a flexible network, if its bonds match), and the main spins and their couplings within 15%, in HSE06 or on a mesh if one was run. Spins and tensors are averaged over it, since the supercell and its k-point often have less symmetry than the defect. Where they split like nuclei by more than that, the group found is too low. A shell is the nuclei of one element that lie about as far from the defect's middle and whose principal values match within about 5% of the largest, by symmetry or by chance. Its values are their mean, and its place, neighbours and axis are those of one of them. Only the defect's own atoms, those with the most spin and the most strongly coupled are given, and none that lies nearly as close to the defect's image in the next cell. The values are for one frozen structure, whose spin can be gathered on fewer atoms than ESR finds. A real centre that hops or tunnels between like distortions shows their average, and one on another of the host's sites may differ.", "approximate_point_group": "Cs", "shells": [{"nucleus": "¹³C", "count": 1, "role": "the defect's own and the one with the most spin in HSE06", "place_Å": "1.22 0.00 -2.56", "neighbours": "3 Ga at 1.91 to 1.94 Å", "spin_on_each_atom": {"HSE06": 0.831, "DD-PBE0": 0.833, "r²SCAN": 0.835, "PBEsol": 0.785}, "spin_in_its_sphere_in_HSE06": {"s": 0.03, "p": 0.395}, "isotropic_a_MHz": {"HSE06": 115, "DD-PBE0": 116, "r²SCAN": 192, "PBEsol": 103}, "core's_part_of_a_in_HSE06_MHz": -80.7, "axial_b_MHz": {"HSE06": 68.8, "DD-PBE0": 68.9, "r²SCAN": 70.5, "PBEsol": 65.1}, "principal_values_in_HSE06_MHz": [253, 46.9, 46.3], "axis_of_b_in_HSE06": "1.00 0.00 0.05"}, {"nucleus": "⁶⁹Ga", "count": 1, "role": "the defect's own", "place_Å": "-1.43 0.00 1.64", "from_the_nearest_atom_with_the_most_spin_Å": 4.96, "neighbours": "4 O at 1.79 to 2.04 Å", "spin_on_each_atom": {"HSE06": 0.0, "DD-PBE0": 0.0, "r²SCAN": 0.0, "PBEsol": 0.0}, "isotropic_a_MHz": {"HSE06": 0.08, "DD-PBE0": 0.09, "r²SCAN": 0.12, "PBEsol": 0.16}, "axial_b_MHz": {"HSE06": 0.14, "DD-PBE0": 0.14, "r²SCAN": 0.14, "PBEsol": 0.13}, "principal_values_in_HSE06_MHz": [0.36, -0.07, -0.05], "axis_of_b_in_HSE06": "-0.49 0.00 0.87", "quadrupole_coupling_eQVzz/h_MHz": {"HSE06": 61.8, "DD-PBE0": 62.1, "r²SCAN": 59.7, "PBEsol": 58.5}, "η_in_HSE06": 0.03}, {"nucleus": "⁶⁹Ga", "count": 2, "place_Å": "0.93 -1.69 -1.72", "from_the_nearest_atom_with_the_most_spin_Å": 1.91, "neighbours": "4 O at 1.88 to 2.17 Å and 1 C at 1.91 Å", "spin_on_each_atom": {"HSE06": 0.0, "DD-PBE0": 0.0, "r²SCAN": -0.003, "PBEsol": 0.002}, "spin_in_its_sphere_in_HSE06": {"s": -0.011, "p": -0.004, "d": 0.009}, "isotropic_a_MHz": {"HSE06": -203, "DD-PBE0": -205, "r²SCAN": -214, "PBEsol": -189}, "axial_b_MHz": {"HSE06": 4.05, "DD-PBE0": 4.08, "r²SCAN": 4.19, "PBEsol": 3.68}, "principal_values_in_HSE06_MHz": [-210, -205, -195], "axis_of_b_in_HSE06": "0.90 -0.43 0.10", "quadrupole_coupling_eQVzz/h_MHz": {"HSE06": -59.5, "DD-PBE0": -59.9, "r²SCAN": -57.6, "PBEsol": -55.2}, "η_in_HSE06": 0.19}, {"nucleus": "⁶⁹Ga", "count": 1, "place_Å": "0.83 0.00 -4.45", "from_the_nearest_atom_with_the_most_spin_Å": 1.94, "neighbours": "3 O at 1.87 to 1.89 Å and 1 C at 1.94 Å", "spin_on_each_atom": {"HSE06": 0.018, "DD-PBE0": 0.018, "r²SCAN": 0.015, "PBEsol": 0.02}, "spin_in_its_sphere_in_HSE06": {"s": -0.006, "p": 0.002, "d": 0.013}, "isotropic_a_MHz": {"HSE06": -115, "DD-PBE0": -117, "r²SCAN": -123, "PBEsol": -95.7}, "axial_b_MHz": {"HSE06": 11.0, "DD-PBE0": 11.0, "r²SCAN": 11.4, "PBEsol": 11.0}, "principal_values_in_HSE06_MHz": [-128, -125, -93.4], "axis_of_b_in_HSE06": "-0.63 0.00 0.78", "quadrupole_coupling_eQVzz/h_MHz": {"HSE06": -40.6, "DD-PBE0": -40.9, "r²SCAN": -39.5, "PBEsol": -37.8}, "η_in_HSE06": 0.36}, {"nucleus": "¹⁷O", "count": 2, "place_Å": "-1.03 1.57 -1.93", "from_the_nearest_atom_with_the_most_spin_Å": 2.82, "neighbours": "3 Ga at 1.82 to 1.96 Å", "spin_on_each_atom": {"HSE06": 0.026, "DD-PBE0": 0.025, "r²SCAN": 0.026, "PBEsol": 0.029}, "spin_in_its_sphere_in_HSE06": {"s": 0.003, "p": 0.017}, "isotropic_a_MHz": {"HSE06": -26.3, "DD-PBE0": -26.4, "r²SCAN": -26.4, "PBEsol": -26.0}, "core's_part_of_a_in_HSE06_MHz": 2.36, "axial_b_MHz": {"HSE06": -3.85, "DD-PBE0": -3.84, "r²SCAN": -4.13, "PBEsol": -4.24}, "principal_values_in_HSE06_MHz": [-34.0, -22.6, -22.3], "axis_of_b_in_HSE06": "0.72 -0.61 -0.32", "quadrupole_coupling_eQVzz/h_MHz": {"HSE06": 6.55, "DD-PBE0": 6.54, "r²SCAN": 6.42, "PBEsol": 6.46}, "η_in_HSE06": 0.18}, {"nucleus": "⁶⁹Ga", "count": 2, "place_Å": "-2.01 3.08 -2.24", "from_the_nearest_atom_with_the_most_spin_Å": 4.47, "neighbours": "4 O at 1.82 to 1.86 Å", "spin_on_each_atom": {"HSE06": 0.003, "DD-PBE0": 0.003, "r²SCAN": 0.003, "PBEsol": 0.003}, "spin_in_its_sphere_in_HSE06": {"s": 0.001, "p": 0.002}, "isotropic_a_MHz": {"HSE06": 21.3, "DD-PBE0": 20.9, "r²SCAN": 24.5, "PBEsol": 28.8}, "axial_b_MHz": {"HSE06": 1.58, "DD-PBE0": 1.57, "r²SCAN": 1.71, "PBEsol": 1.9}, "principal_values_in_HSE06_MHz": [24.5, 19.8, 19.6], "axis_of_b_in_HSE06": "-0.45 0.85 -0.28", "quadrupole_coupling_eQVzz/h_MHz": {"HSE06": 16.4, "DD-PBE0": 16.4, "r²SCAN": 16.0, "PBEsol": 16.1}, "η_in_HSE06": 0.68}, {"nucleus": "¹⁷O", "count": 2, "place_Å": "2.89 1.49 -0.82", "from_the_nearest_atom_with_the_most_spin_Å": 2.83, "neighbours": "4 Ga at 1.87 to 2.18 Å", "spin_on_each_atom": {"HSE06": 0.017, "DD-PBE0": 0.017, "r²SCAN": 0.017, "PBEsol": 0.02}, "spin_in_its_sphere_in_HSE06": {"s": 0.001, "p": 0.011}, "isotropic_a_MHz": {"HSE06": -8.14, "DD-PBE0": -8.13, "r²SCAN": -8.18, "PBEsol": -8.03}, "core's_part_of_a_in_HSE06_MHz": 1.76, "axial_b_MHz": {"HSE06": -2.86, "DD-PBE0": -2.85, "r²SCAN": -3.14, "PBEsol": -3.2}, "principal_values_in_HSE06_MHz": [-13.9, -5.61, -4.96], "axis_of_b_in_HSE06": "0.31 0.51 0.80", "quadrupole_coupling_eQVzz/h_MHz": {"HSE06": 2.99, "DD-PBE0": 2.99, "r²SCAN": 2.92, "PBEsol": 2.89}, "η_in_HSE06": 0.95}, {"nucleus": "⁶⁹Ga", "count": 1, "place_Å": "-1.94 0.00 -2.20", "from_the_nearest_atom_with_the_most_spin_Å": 3.17, "neighbours": "4 O at 1.84 to 1.88 Å", "spin_on_each_atom": {"HSE06": 0.003, "DD-PBE0": 0.003, "r²SCAN": 0.002, "PBEsol": 0.004}, "spin_in_its_sphere_in_HSE06": {"s": -0.001, "p": -0.001}, "isotropic_a_MHz": {"HSE06": -12.2, "DD-PBE0": -12.3, "r²SCAN": -11.4, "PBEsol": -8.86}, "axial_b_MHz": {"HSE06": 0.46, "DD-PBE0": 0.45, "r²SCAN": 0.36, "PBEsol": 0.59}, "principal_values_in_HSE06_MHz": [-13.0, -12.4, -11.3], "axis_of_b_in_HSE06": "0.98 0.00 -0.20", "quadrupole_coupling_eQVzz/h_MHz": {"HSE06": 20.0, "DD-PBE0": 20.1, "r²SCAN": 19.7, "PBEsol": 19.7}, "η_in_HSE06": 0.04}], "agreement_between_methods": {"about": "Each is against HSE06. The overlap is 1 − Σ|s − s′|/Σ(|s| + |s′|) over all atoms, and is 1 where their spins are the same. The counts and the mean are over the shells above that have a principal value of 5 MHz or more in HSE06, and the mean is of the changes' sizes, in the principal value whose axis lies nearest to that of HSE06's largest. DD-PBE0 has nearly HSE06's share of exact exchange in this host, so their agreement is little test.", "DD-PBE0": {"overlap_of_the_atoms'_spins": 1.0, "shells_with_the_same_sign_of_a": "7 of 7", "same_strongest_shell": true, "mean_change_in_the_largest_principal_value_percent": 1}, "r²SCAN": {"overlap_of_the_atoms'_spins": 0.99, "shells_with_the_same_sign_of_a": "7 of 7", "same_strongest_shell": true, "mean_change_in_the_largest_principal_value_percent": 10}, "PBEsol": {"overlap_of_the_atoms'_spins": 0.95, "shells_with_the_same_sign_of_a": "7 of 7", "same_strongest_shell": true, "mean_change_in_the_largest_principal_value_percent": 13}}, "host_crystal": {"space_group": "C2/m", "primitive_cell_Å": ["0.0000 3.0398 0.0000", "-1.3888 0.0000 5.6410", "6.1283 -1.5199 0.0022"], "supercell_matrix": [[-2, -2, -1], [-4, 1, 0], [1, -1, -2]], "nearest_image_Å": 12.6}, "run_times": ["a rough start in PBEsol or PBEsol+U, an HSE06 relaxation, and the couplings in HSE06 and then in the three other methods, in VASP (169 atoms): 8,440 s on 32 vCPUs (Intel Xeon)."]}